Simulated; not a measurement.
{"step": "MoO(NH2)Cl2* → MoOCl2* + NH2*", "face": "β-Mo₂N(001)", "about": "Part of a network of reactions for the thermal atomic layer deposition of Mo2N on itself. The slab was cut from the crystal at rev-vdW-DF2's lattice (a = 4.244, c = 7.987 Å), and is 10.3 Å thick, with its lowest 67% of atoms held and Mo and N outermost. In rev-vdW-DF2 it had the lowest surface energy of 12 endings with the film's own formula, of 8 low-index faces that aren't polar, each in its smallest cell. In rev-vdW-DF2's tests of this slab with Cl, CO and an adatom, a finer k-mesh than the energies' moved an energy of adsorption by up to 0.03 eV (1.3%), a wider cell (where the site was the same) by 0.01 eV (0.4%), and more held layers by 0.01 eV (0.6%), where the percentages are of those energies' mean size. In rev-vdW-DF2 3.5% of the bulk crystal's phonon modes are imaginary, down to 125i cm⁻¹, so it may distort, though this slab didn't. By that functional's static energies this ending would take up more N wherever the film is stable, so a lone fragment here binds to a face that would probably be partly covered. Vibrations are taken on a rigid slab, so by the reduced mass the stretch of a bond to one of its N, other than H's, can be a quarter or more too low. The film is taken to be this form of the crystal, though it may grow in another, or be amorphous.", "method": "Plane-wave PAW DFT in our DFT code. rev-vdW-DF2 made the structures and vibrations, from starts that learned potentials proposed, and r²SCAN+rVV10, optB88-vdW and RPBE are single points on those structures. optB88-vdW is close kin to rev-vdW-DF2, so their agreement shows little, and RPBE has no dispersion, so it binds large fragments too weakly. A star marks what is adsorbed. Each fragment is alone in its cell on a clean face, where a film that grows is crowded and rough. Energies are electronic, with no zero-point energy unless they say so. The slab is Mo72N36, with its lowest 72 atoms held, in a cell of 1.08 nm² by 25 Å, with a dipole correction. Its k-mesh is 2×2 shifted for structures and 3×3 shifted for energies, which are extrapolated from a Gaussian smearing of 0.2 eV. Each energy had a search for lower electronic states. rev-vdW-DF2's also tested for a magnet, and the other methods have spin only where it found one. Wavenumbers are with the slab held still, so by the reduced mass the stretch of a bond to one of its atoms is too low, by up to about half where that atom is much the lighter. Reactants and products are each at their lowest found, and apart, from runs that aren't among those timed here. Atoms count as bonded within 1.22 times the sum of their covalent radii plus 0.1 Å, and hollows of different stacking aren't told apart.", "search": "The learned potential PET-MAD began 18 scans and 40 guesses with the bonds half made, and refined the lowest, which it also tried at 24 other places. Another learned potential climbed from 32 copies of the lowest tops. DFT tried 4 of the lowest paths, and a lower one may exist. Moves between sites and conformers are taken to be faster than the step. One calculator jumped between all these structures, which is the likely cause of any warning on its trajectory's energy.", "known_errors": ["Against 15 barriers of small molecules on Ru, Rh, Ir and NiAl, derived from measurements (three are those of functionals that match molecular beams, one of them RPBE), the mean absolute error was 0.41 eV (46% of the mean size) in rev-vdW-DF2, 0.50 (55%) in r²SCAN+rVV10, 0.35 (39%) in optB88-vdW and 0.16 (18%) in RPBE. On average rev-vdW-DF2 put the 7 from the gas 0.56 eV (77%) too low, the 5 splittings on the surface 0.29 eV (31%) too low and the 3 recombinations 0.28 eV (22%) too high. In rev-vdW-DF2, 29 differences between them of over 0.2 eV (0.87 on average) were 58% off, and 86% had the right sign. So rev-vdW-DF2 missed our pass mark (0.2 eV and 25%, with differences under 50% off and 85% right in sign). RPBE met it. Trends between faces are barely tested. No measured case had a halogen, a precursor or a large ligand, or was on Mo or a silicide.", "In all 26 whole reactions that were checked against tabulated enthalpies (of metal halides, carbonyls and RuO₄), all four methods put the way from the gaseous precursor to the film too far uphill, by a mean 1.6 to 1.9 eV a molecule (47% to 57% of the mean size). Their spread doesn't show this error, and how it's shared among the steps is unknown.", "A random 162 steps were searched again on PET-MAD alone, about three times as hard and from another seed. In rev-vdW-DF2 its top was over 0.1 eV lower (about 14% of a typical barrier) in 24, and that much higher in 11. Only 10 of the lower ones were converged saddles that lead to the products, and those were at most 0.5 eV lower.", "As a test of the program alone, VASP made r²SCAN+rVV10 single points on the same structures for 1099 steps of smaller fragments without spin. Its barriers differed from our DFT code's by a mean 0.004 eV (0.6% of their mean size), and by at most 0.03."], "outcome": "The top is a saddle that was converged on DFT's forces, with a negative curvature along its mode. DFT relaxations from its two sides gave the structures before and after it. Those could stop at 0.05 eV/Å, so either may be a shelf and no true minimum.", "top_above_the_reactants_eV": {"rev-vdW-DF2": 1.25, "r²SCAN+rVV10": 1.29, "optB88-vdW": 1.2, "RPBE": 1.31, "range": "0.11 eV, 9% of their mean size (0.09 eV without RPBE)"}, "reaction_energy_eV": {"rev-vdW-DF2": 0.83, "r²SCAN+rVV10": 0.86, "optB88-vdW": 0.8, "RPBE": 0.82, "range": "0.06 eV, 7% of their mean size (0.06 eV without RPBE)", "signs": "agree"}, "rates": {"about": "By transition-state theory, at kT/h over the highest in free energy of the top and the two sides, with no tunnelling, diffusion or count of equivalent paths. Where two fragments meet, a constant is per site, and is to be multiplied by both coverages. The adsorbate's atoms vibrate harmonically on a rigid slab, with imaginary modes and those under 50 cm⁻¹ raised to that, which understates the entropy of what is loosely bound.", "°C": [200, 300, 400], "forward": {"rev-vdW-DF2_zero_point_change_to_the_top_eV": -0.04, "rev-vdW-DF2_prefactor_over_the_top_at_300_°C_per_s": "9.5e+12", "log10_rate_constant_per_s": {"rev-vdW-DF2": [0.1, 2.4, 4.0], "r²SCAN+rVV10": [-0.4, 2.0, 3.7], "optB88-vdW": [0.5, 2.8, 4.3], "RPBE": [-0.6, 1.8, 3.5], "range": [1.1, 1.0, 0.8], "range_without_RPBE": [0.9, 0.8, 0.6]}}, "backward": {"rev-vdW-DF2_zero_point_change_to_the_top_eV": -0.01, "rev-vdW-DF2_prefactor_over_the_top_at_300_°C_per_s": "3.1e+12", "log10_rate_constant_per_s": {"rev-vdW-DF2": [8.1, 8.9, 9.5], "r²SCAN+rVV10": [8.1, 8.9, 9.4], "optB88-vdW": [8.3, 9.1, 9.6], "RPBE": [7.4, 8.3, 8.9], "range": [0.9, 0.8, 0.7], "range_without_RPBE": [0.2, 0.2, 0.2]}}}, "in_rev-vdW-DF2": {"apart": {"MoO(NH2)Cl2*": "Mo to 4 Mo; Cl to 1 Mo (×2); N to 1 Mo; O to 1 Mo", "MoOCl2*": "Mo to 4 Mo; Cl to 1 Mo (×2); O to 1 Mo", "NH2*": "N to 2 Mo"}, "along_the_path": {"before": {"eV_against_the_top_on_the_structures_mesh": -1.12, "parting_Mo1–N4_Å": 2.1, "bonded": "Mo to 4 Mo; Cl to 1 Mo (×2); N to 1 Mo; O to 1 Mo"}, "top": {"eV_against_the_top_on_the_structures_mesh": 0.0, "parting_Mo1–N4_Å": 2.69, "bonded": "Mo to 4 Mo; Cl to 1 Mo (×2); N to 2 Mo; O to 1 Mo"}, "after": {"eV_against_the_top_on_the_structures_mesh": -0.29, "parting_Mo1–N4_Å": 3.46, "bonded": "Mo to 4 Mo; Cl to 1 Mo (×2); N to 2 Mo; O to 1 Mo"}}, "at_the_top": {"bonds_to_the_slab_Å": {"Mo1–Mo(s)": [2.53, 2.73, 2.92, 3.15], "Cl2–Mo(s)": [2.51], "Cl3–Mo(s)": [2.46], "N4–Mo(s)": [2.21, 2.42], "O7–Mo(s)": [1.99]}, "own_bonds_Å": {"Mo1–Cl2": 2.48, "Mo1–Cl3": 2.49, "N4–H5": 1.03, "N4–H6": 1.02, "Mo1–O7": 1.86}, "bader_charge_e": -1.5, "bader_charges_e": {"Mo1": 1.1, "Cl2": -0.6, "Cl3": -0.55, "N4": -1.19, "H5": 0.37, "H6": 0.35, "O7": -0.97}, "work_function_eV": {"clean": 4.15, "with_it": 4.31}, "d_band_centre_of_the_bonded_atoms_when_clean_eV": -0.31, "largest_move_of_a_slab_atom_Å": 0.37, "wavenumbers_cm-1": "192i 85 97 115 160 177 190 212 223 244 267 287 411 418 597 649 693 780 1476 3329 3439", "structure_Å": "Mo1 0.00 0.00 1.68; Cl2 -1.67 1.73 2.28; Cl3 1.58 1.83 2.24; N4 -1.33 -2.33 1.57; H5 -0.49 -2.64 2.06; H6 -2.12 -2.29 2.22; O7 1.43 -1.19 1.78; Mo(s) 1.66 1.89 -0.23; Mo(s) -1.25 -1.06 -0.24; Mo(s) -1.30 1.81 -0.20; Mo(s) 1.74 -1.00 -0.17; Mo(s) -1.39 -3.95 -0.22"}}, "run_times": ["a search for a fragment's poses with the learned potential PET-MAD (115 atoms): 1,462 s on 16 vCPUs (Intel Xeon).", "a search for a step's saddles with the learned potential PET-MAD (115 atoms): 646 s on 16 vCPUs (Intel Xeon).", "rev-vdW-DF2 search for a saddle and its ends in our DFT code, with the learned potential PET-MAD choosing the steps, 2 runs (115 atoms): 677 to 5,062 s each on 16 vCPUs (AMD EPYC).", "rev-vdW-DF2 relaxation of a slab in our DFT code (108 atoms): 56 s on 16 vCPUs (AMD EPYC).", "rev-vdW-DF2 single point on a slab in our DFT code, with a search for lower electronic states, 2 runs (108 atoms): 35 to 473 s each on 16 vCPUs (AMD EPYC, Intel Xeon).", "r²SCAN+rVV10 single point on a slab in our DFT code, with a search for lower electronic states, 2 runs (108 to 115 atoms): 332 to 529 s each on 16 vCPUs (AMD EPYC, Intel Xeon).", "optB88-vdW single point on a slab in our DFT code, with a search for lower electronic states, 2 runs (108 to 115 atoms): 151 to 247 s each on 16 vCPUs (AMD EPYC, Intel Xeon).", "RPBE single point on a slab in our DFT code, with a search for lower electronic states, 2 runs (108 to 115 atoms): 180 to 240 s each on 16 vCPUs (Intel Xeon).", "searches for saddles and their ends with a learned potential, and not DFT (115 atoms): 27 s on one shared H100.", "rev-vdW-DF2 single point on a slab in our DFT code, with a search for lower electronic states (115 atoms): 212 s on 32 vCPUs (AMD EPYC).", "rev-vdW-DF2 force constants of an adsorbate by finite differences in our DFT code, 2 runs (115 atoms): 1,361 to 2,509 s each on 16 vCPUs (Intel Xeon)."]}